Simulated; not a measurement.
{"formula": "ZrCoRhZn", "space_group": "F-43m", "property": "plasma frequency and Fermi velocity", "method": {"name": "r²SCAN", "program": "The DFT code and BoltzTraP2 26.3.1", "known_error": "In our tests on 28 metals, its plasma frequencies missed the measured ones by 13% in the median and were mostly too high, most of all in the magnets Fe and FeSn, at 1.7 and 2.6 times the measured."}, "notes": ["BoltzTraP2 interpolated the bands from 288 irreducible k-points. The sums over the Fermi surface are at 300 K, without spin–orbit coupling, averaged over magnetic domains. The plasma frequency is Drude's, unscreened. All electrons are taken to have one mean free path λ, which isn't calculated. Correlations that make electrons heavier are left out.", "These are the figures of the magnetic order that is given, and can change much with that order.", "The remaining notes are on the crystal's structure and ground state.", "r²SCAN puts the magnetic metals Cr, Fe and Co too low in energy beside many of their compounds, so one that has been made can seem unstable, most of all where that element is among its competing phases.", "r²SCAN can give a metal moments that are too large, or that the real one lacks, and can choose the wrong order."], "caution": "The crystal's structure or ground state is in some doubt; see the notes after the results.", "values": {"plasma_frequency_eV": 3.14, "rms_fermi_velocity_1e5_m_per_s": 4.26, "resistivity_times_mean_free_path_1e-16_ohm_m2": 23.2}, "structure": {"cell": {"a": 6.17}, "sites": [["Zr", "4a", 0, 0, 0], ["Co", "4c", 0.25, 0.25, 0.25], ["Rh", "4d", 0.75, 0.75, 0.75], ["Zn", "4b", 0.5, 0.5, 0.5]], "relaxed_in": "r²SCAN", "starting_structure": "a calculated one from the Open Quantum Materials Database"}, "ground_state": {"method": "r²SCAN", "program": "dft", "energy_above_hull_meV_per_atom": 60, "magnetic_order": "antiferromagnetic"}, "notes_on_the_results": {"notes": ["On their own k-mesh, these sums have 0.30 states per eV and atom at the Fermi level.", "The remaining notes are on the crystal's structure and ground state.", "In its magnetic order, a distortion strains the crystal by up to 1.1%, which is averaged out in the structure that is given."]}, "run_times": {"this_property": ["r²SCAN single point with band energies, 5 runs (16 atoms, 1,024 k-points, spin-polarised): from 54 s (bands at 46 k-points) to 2.2 min (bands at 320 k-points) on 16 vCPUs (AMD EPYC), summing to 7.8 min.", "BoltzTraP2, band interpolation and Boltzmann transport, 3 runs (16 atoms, 20 bands): from 7 s (89 irreducible k-points) to 9 s (288 irreducible k-points) on 4 vCPUs (AMD EPYC), summing to 24 s.", "Together these used 2.1 vCPU-hours."]}}